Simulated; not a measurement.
{"formula": "C20H22F4O6S2", "space_group": "C2", "property": "band gap", "method": {"name": "HSE06, without phonons or spin–orbit coupling, but for the values that name the coupling", "program": "dft", "known_error": "In our tests on crystals of molecules or rare-gas atoms, HSE06's gap was 2 to 4.6 eV narrower than our G₀W₀'s and 3.8 narrower than one measured band gap, though 0.3 above one edge of absorption."}, "notes": ["HSE06's band edges were sought on its k-mesh, at points where the ground state's bands lie at or near their edges, and where its own levels pointed to a narrower gap. So a place that symmetry doesn't fix is usually taken from those bands, and is only rough.", "Coordinates of k are in the reciprocal axes of the conventional cell."], "values": {"band_gap_eV": 5.24, "gap_type": "indirect, but nearly direct", "valence_top_at": "zone-boundary point k = (1, 0, −0.5)", "conduction_bottom_at": "near k = (0.83, 0.43, 0)", "least_direct_gap_eV": 5.26, "least_direct_gap_at": "near k = (0.17, 0.43, 0)", "band_gap_with_spin_orbit_eV": 5.24}, "structure": {"cell": {"a": 24.088, "b": 5.489, "c": 7.87, "beta": 96.44}, "sites": [["C", "4c", 0.0099, -0.0184, 0.0947], ["C", "4c", 0.0438, 0.2035, 0.1533], ["C", "4c", 0.0688, 0.1819, 0.3367], ["C", "4c", 0.159, 0.4053, 0.6645], ["C", "4c", 0.169, 0.1893, 0.7551], ["C", "4c", 0.1735, 0.7216, 0.1353], ["C", "4c", 0.2027, 0.5609, 0.6349], ["C", "4c", 0.2236, 0.1315, 0.8181], ["C", "4c", 0.2318, 0.7849, 0.2073], ["C", "4c", 0.2432, 1, 0.3007], ["H", "4c", 0.0176, 0.3654, 0.1386], ["H", "4c", 0.0257, 0.9666, 0.831], ["H", "4c", 0.0383, 0.1109, 0.4158], ["H", "4c", 0.1056, 0.0646, 0.349], ["H", "4c", 0.1346, 0.0711, 0.777], ["H", "4c", 0.1496, 0.6488, 0.2339], ["H", "4c", 0.1509, 0.8817, 0.0826], ["H", "4c", 0.1731, 0.583, 0.0357], ["H", "4c", 0.1942, 0.7301, 0.5661], ["H", "4c", 0.2093, 0.124, 0.3202], ["H", "4c", 0.2319, 0.965, 0.8905], ["O", "4c", 0.0523, 0.3392, 0.6714], ["O", "4c", 0.0847, 0.4268, 0.3921], ["O", "4c", 0.0858, 0.7491, 0.5953], ["S", "4c", 0.0903, 0.489, 0.5904], ["F", "4c", 0.0428, 0.773, 0.1276], ["F", "4c", 0.0872, 0.2348, 0.0499]], "relaxed_in": "r²SCAN+rVV10", "starting_structure": "a measured one from the Crystallography Open Database"}, "ground_state": {"method": "r²SCAN+rVV10", "program": "dft", "energy_above_hull_meV_per_atom": 248, "band_gap_eV": 4.44, "magnetic_order": "none"}, "notes_on_the_results": {"notes": ["Spin–orbit coupling doesn't change the gap in r²SCAN on this structure, and so is taken not to change HSE06's.", "The remaining notes are on the crystal's structure and ground state.", "Its volume ends 7% smaller than in the measured structure from which it began. The calculation leaves out thermal and zero-point expansion."]}, "run_times": {"this_property": ["HSE06 single point with band energies (54 atoms, 15 k-points, bands at 8 k-points): 66 s on 16 vCPUs (AMD EPYC).", "r²SCAN single point, 2 runs (54 atoms): 9 s (25 k-points) and 22 s (80 k-points) on 16 vCPUs (AMD EPYC).", "r²SCAN single point with band energies, 2 runs (54 atoms, 25 k-points): 23 s (bands at 32 k-points) and 34 s (bands at 55 k-points) on 16 vCPUs (AMD EPYC).", "r²SCAN+SOC single point with band energies (54 atoms, 25 k-points, with a search for the band edges over many further k-points): 1.9 min on 16 vCPUs (AMD EPYC).", "Together these used 71 vCPU-minutes.", "Of these, the runs added for a study of the band edges with spin–orbit coupling (methods run: r²SCAN, r²SCAN+SOC) used 54 vCPU-minutes.", "A calculation may also rest on runs that weren't added for it."]}}